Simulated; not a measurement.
{"material": "I-42d SiO₂(001) on Fm-3m Cu(100)", "what": "A dielectric film's permittivity, and the inverse capacitance of its ideal interface, calculated in r²SCAN+rVV10", "check_against_measurements": "The interface capacitance from this method failed its check against measurements, so it is only an ideal, abrupt interface's and shouldn't be taken for a real device's. On six measured capacitors it did worse than guessing, being about 60 m²/F too low for two of amorphous Al₂O₃, for which sapphire stood in, and from 7 too low to 9 too high for the others. The permittivities were far better than guessing, but also missed the bars that were set beforehand: the static one through a few crystals with soft modes, and the electronic one narrowly.", "cell": {"method": "Both lattices are from r²SCAN+rVV10 in VASP, and the electrode is strained to fit the film. This is the pair's smallest fit, whose faces needn't be those that would grow. The learned potential PET-MAD, with D3's dispersion, relaxed 32 placings and chose the endings and how the two lie. r²SCAN+rVV10 in our DFT code then relaxed the stack to 0.01 eV/Å, within any symmetry that it nearly had, and with the electrode's last 3 Å held where that potential left it. The DFT runs have no spin. It wasn't searched for unstable modes, and nothing tests whether the two would react.", "film": {"bulk_lattice_lengths_A": [4.886, 4.886, 7.298], "atoms": 36, "thickness_between_outer_atoms_A": 20.5, "plane_at_the_interface_before_relaxing": "1 O"}, "electrode": {"bulk_lattice_lengths_A": [3.569, 3.569, 3.569], "atoms": 24, "thickness_between_outer_atoms_A": 9.3, "plane_at_the_interface_before_relaxing": "4 Cu", "strain_in_the_plane": "−3.2% and −3.2%"}, "shortest_distance_across": "1.96 Å, from the electrode's Cu to the film's O"}, "definitions": "The permittivity is along the film's normal. For a film of thickness t, 1/C per area is t/(ε ε₀) plus this one interface's inverse capacitance, and a capacitor's other interface adds its own. t counts from where the film would begin if all its atoms had the density of its middle, and each Å by which that plane is moved into the film adds 11.29/ε m²/F. A negative value only means that the film acts thinner than t. The added oxide thickness is the same quantity in Å of SiO₂. The electrode's imperfect screening is included. A small part of that, the Fermi level's rise within its bands, was worked out from its levels outside the program. Here t counts from 0.87 Å above the electrode's highest atom. Our DFT code's own output counts t from the input's dielectric_boundary, midway between the two sides, and lacks that small part, so it prints another value.", "with_relaxed_ions": {"method": "r²SCAN+rVV10, on 5×5 k-points with 0.15 eV of Gaussian smearing. A charged sheet over the film draws in 3×10¹² electrons per cm², and the values come from a straight line through the potential's change in the film. The ions relax in its field, at 0 K, with the film free along its normal and in shear but clamped in its plane. Constant forces cancel those that the first relaxation left.", "program": "Our DFT code (PAW, 500 eV)", "known_error": "The permittivity was a median of 4% from measurements at room temperature, on 39 crystals, but four of the five measured above 30 came out 18 to 110% too high. The inverse capacitance failed its check, and in trials on about 40 stacks a thicker film, a tighter relaxation or an electrode's finer k-mesh moved it by up to 0.8 m²/F, but for one that then fell into another structure.", "errors_from_the_lines_bend_and_any_leak_alone": {"permittivity": 0.03, "inverse_capacitance_m2_per_F": 0.2}, "static_permittivity": 4.04, "inverse_interface_capacitance_m2_per_F": -3.8, "added_oxide_thickness_A": -1.3}, "with_frozen_ions": {"method": "r²SCAN+rVV10, on 5×5 k-points with 0.15 eV of Gaussian smearing. A charged sheet over the film draws in 3×10¹² electrons per cm², and the values come from a straight line through the potential's change in the film. The ions are frozen.", "program": "Our DFT code (PAW, 500 eV)", "known_error": "The permittivity was 5% too high on average, against 36 measured crystals. This inverse capacitance wasn't compared with measurements. A k-mesh twice as fine moved it by up to 0.3 m²/F on ten electrodes. VASP repeated it within 0.5 on five of the six stacks that had a value in both codes.", "errors_from_the_lines_bend_and_any_leak_alone": {"permittivity": 0.006, "inverse_capacitance_m2_per_F": 0.2}, "electronic_permittivity": 2.21, "inverse_interface_capacitance_m2_per_F": -3.7, "added_oxide_thickness_A": -1.3}, "bulk_crystal": {"method": "The dielectric response of the film's bulk crystal in r²SCAN+rVV10, along the film's normal, at 0 K and in a fixed cell", "program": "our DFT code", "known_error": "Against measurements, the electronic value was 5% too high on average (41 crystals). The static one was a median of 5% off (43), but up to 60% too high where a mode is soft, and over three times too high in rutile.", "pressure_at_this_lattice_GPa": -0.3, "static_permittivity": 4.02, "electronic_permittivity": 2.21}, "structure": {"about": "As relaxed above. The first 36 atoms are the film's.", "cell_in_the_plane_A": [[4.886, 0.0], [0.0, 4.886]], "symbols": "O Si O O Si O O Si O O Si O O Si O O Si O O Si O O Si O O Si O O Si O O Si O O Si O Cu Cu Cu Cu Cu Cu Cu Cu Cu Cu Cu Cu Cu Cu Cu Cu Cu Cu Cu Cu Cu Cu Cu Cu", "positions_A": "4.63 0.26 37.26; 0.26 1.49 36.55; 1.79 1.89 36.31; 4.26 2.52 35.69; 2.74 2.46 35.14; 2.22 3.90 34.66; 2.75 1.46 33.86; 2.25 0.00 33.39; 3.22 4.27 32.26; 0.76 0.20 32.79; -0.25 -0.21 31.60; 4.35 1.00 30.58; 0.41 3.44 30.81; 0.02 2.27 29.77; 1.31 1.81 28.93; 3.75 2.83 28.79; 2.47 2.33 27.94; 1.90 3.56 27.07; 2.95 1.11 26.99; 2.42 4.75 26.12; 3.63 4.20 25.21; 1.19 0.37 25.20; -0.02 -0.20 24.29; 4.36 0.98 23.32; 0.51 3.43 23.44; -0.06 2.27 22.47; 1.12 1.84 21.45; 3.57 2.82 21.65; 2.35 2.49 20.64; 1.92 3.89 19.95; 2.80 1.46 19.49; 2.56 0.00 18.86; 3.99 4.33 18.36; 1.54 0.08 17.60; 0.15 4.22 17.12; 0.46 2.65 16.79; 2.91 3.79 6.00; 1.69 0.13 7.79; 2.91 3.79 9.65; 1.70 0.13 11.51; 2.90 3.77 13.39; 1.71 0.15 15.21; 0.47 3.79 6.00; 4.13 0.13 7.79; 0.47 3.80 9.66; 4.13 0.13 11.53; 0.48 3.79 13.35; 4.14 0.12 15.14; 2.91 1.35 6.00; 1.69 2.57 7.79; 2.92 1.35 9.65; 1.69 2.57 11.49; 2.90 1.37 13.40; 1.70 2.57 15.26; 0.47 1.35 6.00; 4.13 2.57 7.79; 0.47 1.35 9.65; 4.13 2.57 11.52; 0.48 1.36 13.35; 4.07 2.54 15.25"}, "run_times": ["structure search with the learned potential PET-MAD and D3 (60 atoms): 135 s on 16 vCPUs (Intel Xeon).", "r²SCAN+rVV10 relaxation of the stack in our DFT code (60 atoms): 482 s on 16 vCPUs (AMD EPYC).", "r²SCAN+rVV10 gating of the stack with frozen ions in our DFT code (60 atoms): 222 s on 16 vCPUs (AMD EPYC).", "r²SCAN+rVV10 gating of the stack with relaxed ions in our DFT code (60 atoms): 1,958 s on 16 vCPUs (AMD EPYC).", "r²SCAN+rVV10 dielectric response of the bulk crystal in our DFT code (6 atoms): 30 s on 16 vCPUs (AMD EPYC)."]}